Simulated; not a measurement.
{"formula": "ZnInAlS4", "space_group": "I-4", "property": "large polarons", "method": {"name": "r²SCAN, by Fröhlich's model and Feynman's solution of it, from the band masses, the Born charges and the vibrations at Γ", "program": "dft", "known_error": "In our tests on six simple semiconductors and halides, the electrons' coupling lay within 20% of the value that follows from measurements in five (listed by Devreese, arXiv:cond-mat/0004497) and was half of it in CuCl (whose measured phonon we took from memory), and holes, edges of d or f bands and compounds of Pb, Bi or Po weren't tested."}, "notes": ["Spin–orbit coupling is left out. Where an edge is made of the levels of In, other than s levels, it can change that carrier's mass severalfold, and the other values change with the mass.", "Masses are in electron masses, at the polar phonons' energy from each band edge, and α is the Fröhlich coupling. The model leaves out short-range forces, which can trap a carrier whatever its α.", "Here k is in the reciprocal vectors of the cell that is given.", "The remaining notes are on the crystal's structure and ground state.", "The gap in r²SCAN is typically 20 to 30% too narrow, by our tests."], "values": {"electron_frohlich_coupling": 0.763, "electron_polaron_binding_meV": 29, "electron_polaron_mass_m_e": 0.3, "hole_frohlich_coupling": null, "hole_polaron_binding_meV": null, "hole_polaron_mass_m_e": null, "mean_longitudinal_polar_phonon_meV": 38}, "structure": {"cell": {"a": 5.526, "c": 10.413}, "sites": [["Zn", "2a", 0, 0, 0], ["In", "2b", 0, 0, 0.5], ["Al", "2c", 0, 0.5, 0.25], ["S", "8g", 0.2345, 0.2444, 0.1354]], "relaxed_in": "r²SCAN", "starting_structure": "a calculated one, made by putting other elements into a structure from the Materials Project or the Crystallography Open Database and relaxing it with the learned potential PET-OMat"}, "ground_state": {"method": "r²SCAN", "program": "dft", "energy_above_hull_meV_per_atom": 3, "magnetic_order": "none"}, "notes_on_the_results": {"notes": ["ε∞ is 5.10 and ε₀ is 8.31, and 1/ε∞ − 1/ε₀, as a mean over directions, is 0.0757. The longitudinal polar modes that screen most lie between 13 and 59 meV. One mean stands for them only roughly.", "Electrons, at Γ: the conductivity mass is 0.26, and α uses ⟨√m⟩² = 0.26. Summed over the polar modes, α is 0.76, and with a mean phonon of 38 meV the length √(ħ/2mω) is 19.5 Å. The polaron is bound by 29.1 meV, and its mass is 0.30.", "Holes, at Γ: the conductivity mass is 1.2, and α uses ⟨√m⟩² = 1.2, over 2 bands. Summed over the polar modes, α is 1.64, and with a mean phonon of 38 meV the length √(ħ/2mω) is 9.1 Å. The polaron is bound by 63.3 meV, and its mass is 1.7. With the band's anisotropy, the coupling is taken to add to the polaron's mass as α = 1.90 would in a round band. The bands' mixing, which is left out, would make the polaron heavier. By direction and band, the masses run from about 0.25 to 4.1 or more, so one mass stands for them only roughly. None of these numbers for the holes counts as a value, since in r²SCAN another valley at the zone-boundary point k = (0.5, 0.5, 0), or a flat stretch of the band, lies within 0.05 eV of their edge, and the model leaves that out."]}, "run_times": {"this_property": ["r²SCAN DFPT Γ-point phonons, permittivity and Born charges with their ground state (7 atoms, 5×5×5 k-mesh, further k-points of its own for the field's response): 33 s on 4 vCPUs (AMD EPYC 9R45).", "r²SCAN single point with band energies, 4 runs (7 atoms, 4×4×4 k-mesh): from 4 s (bands at 20 k-points) to 9 s (bands at 49 k-points) on 4 vCPUs (AMD EPYC), summing to 26 s.", "Together these used 3.9 vCPU-minutes."]}}